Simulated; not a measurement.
{"formula": "La2Pt3Si5", "space_group": "Ibam", "property": "electric field gradients and quadrupole couplings", "method": {"name": "r²SCAN", "program": "dft", "known_error": "These runs use's own PAW data, which differ from the ground state's."}, "notes": ["The gradients are for atoms at rest. Vzz is the tensor's principal value of largest size. A coupling is the size of eQVzz/h, for the isotope's tabulated quadrupole moment Q (Stone, IAEA, INDC(NDS)-0833, 2021). A site's number counts its element's sites in the structure's order.", "Spin–orbit coupling is left out, which can move the gradients at and beside Pt. In our tests it moved some heavy elements' by next to nothing, and Bi's in Bi₂Se₃ by over half."], "caution": "Some of these results are doubtful; see the notes after them.", "values": {"sites": {"La": {"Vzz_1e21_V_per_m2": -5.37, "asymmetry": 0.44, "isotope": "139La", "quadrupole_coupling_size_MHz": 26.8, "highest_NQR_line_MHz": 5.62}, "Pt1": {"Vzz_1e21_V_per_m2": -13.5, "asymmetry": 0.22, "Vzz_axis": "along a"}, "Pt2": {"Vzz_1e21_V_per_m2": -3.49, "asymmetry": 0.07, "Vzz_axis": "towards a neighbouring Si"}, "Si1": {"Vzz_1e21_V_per_m2": -2.24, "asymmetry": 0.47}, "Si2": {"Vzz_1e21_V_per_m2": -3.63, "asymmetry": 0.01}, "Si3": {"Vzz_1e21_V_per_m2": 2.26, "asymmetry": 0.98}}}, "structure": {"cell": {"a": 10.038, "b": 11.755, "c": 6.13}, "sites": [["La", "8j", 0.2343, 0.3715, 0], ["Pt", "4a", 0, 0, 0.25], ["Pt", "8j", 0.1106, 0.6349, 0], ["Si", "4b", 0.5, 0, 0.25], ["Si", "8g", 0, 0.2315, 0.25], ["Si", "8j", 0.1451, 0.1144, 0]], "relaxed_in": "r²SCAN", "starting_structure": "a calculated one from the Alexandria database"}, "ground_state": {"method": "r²SCAN", "program": "dft", "energy_above_hull_meV_per_atom": 0, "magnetic_order": "none"}, "notes_on_the_results": {"notes": ["At Pt2, a coarser mesh of k-points changes the gradient by 6%.", "By Löwdin's projections in the DFT code, Pt1's d orbitals hold 8.97 electrons, and dxy + dx²−y² − (dxz + dyz)/2 − dz² is +0.05, with z along the axis of Vzz; Pt2's d orbitals hold 8.90 electrons, and dxy + dx²−y² − (dxz + dyz)/2 − dz² is −0.05, with z along the axis of Vzz. These counts move charge from anions to cations, so they compare only between sites with like neighbours, and to about 0.03 electron. A positive imbalance makes Vzz more positive, but uneven p orbitals, which aren't counted, often outweigh it.", "The gradient at Pt1 and Pt2 is what is left of large parts that cancel.", "At La, Si1, Si2 and Si3, a coarser mesh of k-points may change the gradient by up to a quarter, or by 0.04 × 10²¹ V/m² where it is small.", "We haven't compared a gradient at Pt1 and Pt2 with measurement, so the known error doesn't cover it.", "Where the asymmetry is near 1, Vzz's sign and axis say little."]}, "run_times": {"this_property": ["r²SCAN single point with electric field gradients (20 atoms, 576 k-points): 3.2 min on 4 vCPUs (Intel Xeon).", "r²SCAN single point with electric field gradients on a coarser k-mesh as a check (20 atoms, 288 k-points): 92 s on 4 vCPUs (Intel Xeon).", "r²SCAN single point (20 atoms, 288 k-points): 23 s on 16 vCPUs (AMD EPYC).", "Together these used 25 vCPU-minutes."]}}